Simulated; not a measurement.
{"formula": "CsCrSnCl6", "space_group": "P312", "property": "magnetocrystalline anisotropy and orbital moments", "method": {"name": "r²SCAN with spin–orbit coupling, in the projected form, by second variation", "program": "dft", "known_error": "On insulators with first-row d³ or high-spin d⁵ ions in our tests, it missed the measured anisotropy by up to 0.35 meV per magnetic atom. On eight of those in the DFT code, second variation missed by up to 0.13 meV, which was half of that crystal's measured value, and gave the wrong sign for one with a tiny anisotropy. r²SCAN has no unique form for spins that can tilt. On 60 random magnets with small cells, in the DFT code but with older PAW data and coarser k-meshes, the spin–orbit part in its multicollinear form, which we trust less, differed from the projected form's by a median of 21%, and had the other sign for 6. In the projected form, second variation came within 10% of self-consistent runs for 56 of the 58 of those that had both."}, "notes": ["These values belong to the calculated collinear order, which may well not be the real one, and another order would have others.", "Spin–orbit coupling is added to the collinear state by second variation. In r²SCAN the spin moments within atomic spheres are Cr ±2.68 μB. This calculation leaves out the U, so its moments and gap differ from the ground state's. Without spin–orbit coupling, and on a rough k-mesh, the gap is about 1.9 eV.", "The anisotropy is for 0 K, and includes the dipolar energy. We haven't tested the orbital moments against measurements.", "The remaining notes are on the crystal's structure and ground state.", "In our tests on five chlorides and bromides, the gap in r²SCAN with a U was up to 1.5 eV too narrow.", "r²SCAN+U+rVV10 can choose the wrong magnetic order, or give one to a crystal that really has none."], "structure": {"cell": {"a": 6.844, "c": 7.421}, "sites": [["Cs", "1a", 0, 0, 0], ["Cr", "1d", "1/3", "2/3", 0.5], ["Sn", "1f", "2/3", "1/3", 0.5], ["Cl", "6l", 0.0507, 0.3903, 0.3124]], "relaxed_in": "r²SCAN+U+rVV10 (U = 1 eV on Cr)", "starting_structure": "a calculated one from the Alexandria database"}, "values": {"anisotropy_constant_MJ_per_m3": -0.0081, "anisotropy_energy_meV_per_magnetic_atom": -0.015, "easy_plane_at_right_angles_to": "c", "direction_is_clear_of_the_known_error": false, "orbital_moments_μB": {"spins along c": {"Cr": -0.017}, "spins along a": {"Cr": -0.018}}}, "ground_state": {"method": "r²SCAN+U+rVV10", "program": "dft", "energy_above_hull_meV_per_atom": 82, "magnetic_order": "antiferromagnetic"}, "notes_on_the_results": {"notes": ["In the calculated order, spins are opposed in 2/3 of the Cr–Cr pairs at 6.84 Å and in all at 7.42 Å. The real crystal's pattern can be another.", "The spins come out lying in the plane at right angles to c. Along c they cost 0.0153 meV per magnetic atom more, so K = −0.0081 MJ/m³. K is less than semilocal functionals usually miss by in an insulator, so which direction is easier isn't settled. The order has less symmetry than the crystal, and this is for the domain whose spins are reversed by the shortest step along [110] and kept by that along a.", "In meV per magnetic atom, the energy along a less that along c is made of −0.0119 from spin–orbit coupling in second variation and −0.0034 from the dipolar fields between the atoms (without a sample's shape). Half the change in each element's spin–orbit energy is Cs −0.0007, Cr −0.0170, Sn +0.0055, Cl +0.0008. That splits what two elements cause together equally between them, and would add up to the first part if second order were exact.", "Orbital moments are means over a site's atoms, projected on orthogonalised (Löwdin) atomic orbitals, in second variation, and positive where parallel to the atom's spin.", "The dipolar part is summed over the spin density of the run without spin–orbit coupling. It leaves out each atom's field on itself, taking an atom to be all the points that lie nearest to it. With touching spheres as the atoms, it would be −0.0040 meV per magnetic atom, in place of −0.0034.", "In its projected form, r²SCAN sees the spin density only along the direction that is being tested, so a tilt of the spins away from that direction has no exchange field.", "The finest k-mesh has 192 points, with a smearing of 0.05 eV. The directions are compared by their free energies at that smearing. The PAW data and the cutoff, of 528 eV, are the defaults of the DFT code."]}, "run_times": {"this_property": ["r²SCAN single point (18 atoms, 24 k-points, spin-polarised): 20 s on 8 vCPUs (Intel Xeon).", "NumPy and SciPy, dipolar sum over the spin density: 13 s on 8 vCPUs (Intel Xeon).", "r²SCAN single point with force-theorem magnetic anisotropy, continued from the converged state, 2 runs (18 atoms, 24 k-points, spin-polarised): 88 s and 5.5 min (192-point k-mesh for the non-self-consistent bands) on 8 vCPUs (Intel Xeon).", "Together these used 60 vCPU-minutes."]}}